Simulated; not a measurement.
{"formula": "CuAlBr4", "space_group": "P-42c", "property": "spin–orbit splittings at the band edges", "method": {"name": "r²SCAN with spin–orbit coupling", "program": "dft", "known_error": "In our tests on 11 semiconductors with no atom heavier than tellurium, r²SCAN's split-off energies were typically 5% under the measured ones (in Carrier and Wei, arXiv:cond-mat/0403409), while its gaps are usually too narrow, and its spin splittings have had only one test against measurement (Sakano et al., arXiv:1205.3005)."}, "notes": ["The bands, and so the gap, were made self-consistent with spin–orbit coupling, with no atom moved.", "Coordinates of k are in the reciprocal axes of the conventional cell.", "The remaining notes are on the crystal's structure and ground state.", "r²SCAN+rVV10 puts Cu's and Ag's filled d levels too high, so such a compound's gap is typically 1 to 2 eV too narrow, and can close."], "structure": {"cell": {"a": 5.62, "c": 10.561}, "sites": [["Cu", "2e", 0, 0, 0], ["Al", "2b", 0.5, 0, 0.25], ["Br", "8n", 0.2478, 0.265, 0.6267]], "relaxed_in": "r²SCAN+rVV10", "starting_structure": "a measured one from the Crystallography Open Database"}, "values": {"r²SCAN_gap_without_the_coupling_eV": 2.76, "r²SCAN_gap_with_the_coupling_eV": 2.75, "valence_top_at": "near k = (0.5, 0.49, 0)", "conduction_bottom_at": "Γ", "valence_spin_splitting_meV": 0, "valence_spin_splitting_coefficient_α_eV_Å": "under 0.05", "conduction_spin_splitting_meV": 0, "conduction_spin_splitting_coefficient_α_eV_Å": "under 0.05"}, "measured": ["Measured: optical gap 4.39 eV (powder, diffuse reflectance onset)."], "ground_state": {"method": "r²SCAN+rVV10", "program": "dft", "energy_above_hull_meV_per_atom": 0, "magnetic_order": "none"}, "notes_on_the_results": {"notes": ["Without the coupling, neither edge is a threefold level that lies clear of the other bands, so no split-off energy is given.", "Spins at the valence edge: the band's two branches lie within 1 meV of each other. Near M they have no splitting that is linear in k, or one with a coefficient under 0.05 eV Å.", "Spins at the conduction edge: the band's two branches lie within 1 meV of each other. Near Γ they have no splitting that is linear in k, or one with a coefficient under 0.05 eV Å.", "The remaining notes are on the crystal's structure and ground state.", "An estimate puts this formula's other structure higher. It rests on a stored DFT result in the DFT code's r²SCAN, shifted by a fit to the scale of the DFT code's r²SCAN+rVV10. Only the shift depends on a structure that a learned potential relaxed."]}, "run_times": {"this_property": ["r²SCAN single point, 2 runs (12 atoms): 8 s (36 k-points) and 10 s (128 k-points) on 4 vCPUs (AMD EPYC).", "r²SCAN single point with band energies, 2 runs (12 atoms, 36 k-points): 9 s (bands at 6 k-points) and 24 s (bands at 43 k-points) on 4 vCPUs (AMD EPYC).", "r²SCAN+SOC single point with band energies (12 atoms, 36 k-points, with a search for the band edges): 1.7 min on 16 vCPUs (AMD EPYC).", "Together these used 31 vCPU-minutes."]}}